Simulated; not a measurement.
{"formula": "Cs2Yb2AsP", "space_group": "P4mm", "property": "plasma frequency and Fermi velocity", "method": {"name": "r²SCAN+rVV10", "program": "The DFT code and BoltzTraP2 26.3.1", "known_error": "In our tests on 28 metals, its plasma frequencies missed the measured ones by 13% in the median and were mostly too high, most of all in the magnets Fe and FeSn, at 1.7 and 2.6 times the measured."}, "notes": ["BoltzTraP2 interpolated the bands from 250 irreducible k-points. The sums over the Fermi surface are at 300 K, without spin–orbit coupling. The plasma frequency is Drude's, unscreened. All electrons are taken to have one mean free path λ, which isn't calculated. Correlations that make electrons heavier are left out.", "r²SCAN+rVV10 puts ytterbium's filled 4f states too high, so the real crystal may be a semiconductor, with no Fermi surface.", "The remaining notes are on the crystal's structure and ground state.", "r²SCAN binds trivalent Yb too weakly, by about 0.6 eV for each Yb atom beyond its usual error, and divalent YbCl₂ by 0.4, in our tests against measurement."], "caution": "The crystal's structure or ground state is in some doubt; see the notes after the results.", "values": {"plasma_frequency_eV": 0.64, "rms_fermi_velocity_1e5_m_per_s": 1.44, "resistivity_times_mean_free_path_1e-16_ohm_m2": 367, "lowest_plasma_frequency_eV": 0.48, "highest_plasma_frequency_eV": 0.7, "resistivity_times_mean_free_path_along_best_axis_1e-16_ohm_m2": 304, "resistivity_times_mean_free_path_along_worst_axis_1e-16_ohm_m2": 626}, "structure": {"cell": {"a": 5.021, "c": 8.169}, "sites": [["Cs", "1a", 0, 0, 0], ["Cs", "1b", 0.5, 0.5, 0.2469], ["Yb", "2c", 0.5, 0, 0.6299], ["As", "1a", 0, 0, 0.4479], ["P", "1b", 0.5, 0.5, 0.7938]], "relaxed_in": "r²SCAN+rVV10", "starting_structure": "a calculated one from the Open Quantum Materials Database"}, "ground_state": {"method": "r²SCAN+rVV10", "program": "dft", "energy_above_hull_meV_per_atom": 42, "magnetic_order": "none"}, "notes_on_the_results": {"notes": ["The plasma frequency is 0.70 eV in the ab plane and 0.48 along c, with a root mean square of 0.64. On their own k-mesh, these sums have 0.25 states per eV and atom at the Fermi level.", "The resistivity times λ is 304 × 10⁻¹⁶ Ω m² in the ab plane and 626 along c, with a harmonic mean of 367.", "The remaining notes are on the crystal's structure and ground state.", "r²SCAN puts ytterbium's filled 4f states too high, which often closes a gap. In that functional the crystal's electrons nearly fill whole bands, so the real one may well be a semiconductor.", "Spin–orbit coupling takes the ground state's density of states at the Fermi level from 0.35 to 0.00 per eV per atom."]}, "run_times": {"this_property": ["r²SCAN+rVV10 single point with band energies (6 atoms, 216 k-points, bands at 50 k-points): 25 s on 4 vCPUs (Intel Xeon).", "r²SCAN+rVV10 single point with band energies, 4 runs (6 atoms, 216 k-points): from 10 s to 27 s (both of those: bands at 320 k-points) on 16 vCPUs, summing to 78 s.", "BoltzTraP2, band interpolation and Boltzmann transport, 3 runs (6 atoms, 16 bands): from 5 s (50 irreducible k-points) to 6 s (250 irreducible k-points) on 4 vCPUs (Intel Xeon), summing to 16 s.", "Together these used 24 vCPU-minutes."]}}